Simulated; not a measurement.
{"formula": "MgRh3Zn4", "space_group": "P4/mmm", "property": "Bader charges", "method": {"name": "r²SCAN, with Bader's analysis of the density", "program": "our DFT code", "known_error": "In our tests on over 100 crystals, our DFT code's and VASP's mean charges of an element differed by 0.01 e in the median, and by about 0.3 e at most, in perchlorates, where our DFT code's match a calculation with all the electrons."}, "notes": ["Sites are numbered by element in the order of the structure's list, and are given only where an element's atoms differ by 0.05 e or more.", "A Bader charge is not an oxidation state: in a salt it's usually smaller, and in an alloy it also counts how the atoms share the space.", "Our own script averages the atoms' charges, and gives any maximum of the density on a bond between two like atoms of a non-metal or metalloid to those atoms.", "Electrons between the atoms, as in an electride, count as an atom's unless the density has a maximum there."], "structure": {"cell": {"a": 4.257, "c": 6.102}, "sites": [["Mg", "1a", 0, 0, 0], ["Rh", "1b", 0, 0, 0.5], ["Rh", "1c", 0.5, 0.5, 0], ["Rh", "1d", 0.5, 0.5, 0.5], ["Zn", "4i", 0, 0.5, 0.2659]], "relaxed_in": "r²SCAN", "starting_structure": "a calculated one from the Alexandria database"}, "values": {"mean_charges_e": {"Mg": 1.6, "Rh": -0.74, "Zn": 0.16}, "charges_of_unlike_sites_e": {"Rh1": -0.76, "Rh2": -0.97, "Rh3": -0.5}, "mean_basin_volumes_Å3": {"Mg": 5.4, "Rh": 18.1, "Zn": 12.8}}, "ground_state": {"method": "r²SCAN", "program": "our DFT code", "energy_above_hull_meV_per_atom": 6, "magnetic_order": "none"}, "run_times": {"this_property": ["Our DFT code, r²SCAN single point with Bader charges (8 atoms, 768 k-points): 23 s on 4 vCPUs (AMD EPYC)."]}}